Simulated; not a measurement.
{"formula": "CsDy(C2O4)(SO4)·H2O", "space_group": "P2_1/c", "property": "band gap under pressure", "method": {"name": "r²SCAN+rVV10, from cells of slightly less and more volume with the shape and atoms relaxed, at 0 K", "program": "our DFT code", "known_error": "In our tests of r²SCAN on nine mostly stiff crystals without moments, the gap's dE/d ln V was on average 1.0 eV from the measured one and its dE/dP 7 meV per GPa, though a soft crystal's error per GPa can be many times that; none of those tests used our PAW files with 4f in the core."}, "notes": ["With 4f held in the core, the band edges are those of the other electrons, and the real crystal may have a 4f level between them.", "The remaining notes are on the crystal's structure and ground state.", "Dy is calculated as trivalent, with its 4f electrons held in the core, so their moment and levels are left out. Its PAW file is pslibrary's, regenerated with an added f projector that was set by agreement with VASP.", "The gap in r²SCAN+rVV10 is usually too narrow, but the 4f levels that are left out, above all Pr's and Tb's, can really lie inside a wide gap, and make the real one narrower still."], "structure": {"cell": {"a": 8.047, "b": 11.855, "c": 9.158, "beta": 107.4}, "sites": [["Cs", "4e", 0.0651, 0.1821, 0.0908], ["Dy", "4e", 0.3654, 0.594, 0.1723], ["H", "4e", 0.3294, 0.1346, 0.4333], ["H", "4e", 0.4234, 0.2501, 0.4435], ["C", "4e", 0.0409, 0.0481, 0.4663], ["C", "4e", 0.4291, 0.0459, 0.9785], ["S", "4e", 0.2883, 0.6195, 0.7825], ["O", "4e", 0.0594, 0.6105, 0.1312], ["O", "4e", 0.1377, 0.558, 0.6883], ["O", "4e", 0.2035, 0.0579, 0.519], ["O", "4e", 0.255, 0.6632, 0.9233], ["O", "4e", 0.3114, 0.0349, 0.855], ["O", "4e", 0.3286, 0.7165, 0.6968], ["O", "4e", 0.3929, 0.1826, 0.3801], ["O", "4e", 0.446, 0.1257, 0.0737], ["O", "4e", 0.4434, 0.5448, 0.8299]], "relaxed_in": "r²SCAN+rVV10", "starting_structure": "a measured one from the Crystallography Open Database"}, "values": {"gap_slope_with_pressure_meV_per_GPa": -36.7, "gap_slope_with_log_volume_eV": 1.44, "least_direct_gap_slope_with_log_volume_eV": 1.44, "hydrostatic_bulk_modulus_GPa": 39.2}, "ground_state": {"method": "r²SCAN+rVV10", "program": "our DFT code", "energy_above_hull_meV_per_atom": 11, "band_gap_eV": 3.9, "magnetic_order_without_4f_moments": "none"}, "notes_on_the_results": {"notes": ["With 2% less and more volume (steps of 0.02 in ln V), and the shape and atoms relaxed, the pressure changes by +0.83 and −0.74 GPa, which is a bulk modulus of 39.2 GPa. Each 1% of volume changes a by 0.42%, b by 0.20% and c by 0.49%, and the angles too.", "The r²SCAN+rVV10 gap changes by −28 meV when squeezed and by +29 meV when stretched, so dE/d ln V is 1.44 eV and dE/dP is −36.7 meV per GPa.", "The gap stays direct, so the least direct gap has nearly the same slope."]}, "run_times": {"this_property": ["Our DFT code, r²SCAN+rVV10 relaxation in a fixed cell, 7 runs (64 atoms, 48 k-points): from 31 s (4 steps) to 2.5 min (7 steps) on 16 vCPUs, summing to 12 min.", "Our DFT code, r²SCAN+rVV10 single point with band energies, 3 runs (64 atoms, 12 k-points, bands at 22 k-points): 14 to 40 s each on 16 vCPUs, summing to 70 s.", "Together these used 3.4 vCPU-hours."]}}